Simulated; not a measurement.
{"formula": "NaAg2AsS4", "space_group": "I-42m", "property": "spin–orbit splittings at the band edges", "method": {"name": "r²SCAN with spin–orbit coupling", "program": "dft", "known_error": "In our tests on 11 semiconductors with no atom heavier than tellurium, r²SCAN's split-off energies were typically 5% under the measured ones (in Carrier and Wei, arXiv:cond-mat/0403409), while its gaps are usually too narrow, and its spin splittings have had only one test against measurement (Sakano et al., arXiv:1205.3005)."}, "notes": ["The bands, and so the gap, were made self-consistent with spin–orbit coupling, with no atom moved.", "Coordinates of k are in the reciprocal axes of the conventional cell.", "The remaining notes are on the crystal's structure and ground state.", "r²SCAN puts Cu's and Ag's filled d levels too high, so such a compound's gap is typically 0.6 to 1.1 eV too narrow, and can close."], "structure": {"cell": {"a": 6.193, "c": 9.845}, "sites": [["Na", "2a", 0, 0, 0], ["Ag", "4d", 0, 0.5, 0.25], ["As", "2b", 0, 0, 0.5], ["S", "8i", 0.2064, 0.2064, 0.375]], "relaxed_in": "r²SCAN", "starting_structure": "a calculated one from the Alexandria database"}, "values": {"r²SCAN_gap_without_the_coupling_eV": 1.33, "r²SCAN_gap_with_the_coupling_eV": 1.32, "valence_top_at": "near k = (0.49, 0.49, 0)", "conduction_bottom_at": "Γ", "valence_spin_splitting_meV": 5, "valence_spin_splitting_coefficient_α_eV_Å": 0.17, "conduction_spin_splitting_meV": 0, "conduction_spin_splitting_coefficient_α_eV_Å": "under 0.05"}, "ground_state": {"method": "r²SCAN", "program": "dft", "energy_above_hull_meV_per_atom": 6, "magnetic_order": "none"}, "notes_on_the_results": {"notes": ["Without the coupling, neither edge is a threefold level that lies clear of the other bands, so no split-off energy is given.", "Spins at the valence edge: the band's two branches lie 5.2 meV apart. The edge lies 0.015 Å⁻¹ from the zone-boundary point k = (0.5, 0.5, 0), where time reversal makes them meet, and 1.5 meV higher than the band there. Near that point they part by 2αk, with a linear coefficient α of 0.17 eV Å along [1 1 0] and next to nothing across it. The spins keep mostly to one axis, along [1 −1 0]. Their component along it makes up 100% of their squared length, with each direction of k weighted by its splitting squared. The points that are equivalent to it, or nearly, have other axes, and over them all the share is 50%. Rashba's pattern makes up 44% of the spins' squared length, with the same weights.", "Spins at the conduction edge: the band's two branches lie within 1 meV of each other. Near Γ they have no splitting that is linear in k, or one with a coefficient under 0.05 eV Å. The fit gives about 0.013, which is too small to be resolved here."]}, "run_times": {"this_property": ["r²SCAN+SOC single point with band energies (8 atoms, 75 k-points, with a search for the band edges over many further k-points): 13 s on 16 vCPUs (AMD EPYC)."]}}